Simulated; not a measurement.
{"stack_from_the_bottom_up": "Ru(0001) | about 5 Å of melt-quenched TiN | Ru(0001)", "subject": "The electrical resistance and the adhesion of a thin melt-quenched film between two conductors, as at the floor of a via in a chip's wiring.", "series": ["Conductors on both sides of about 5 Å of melt-quenched TiN (what changes is the conductor)", "Films of melt-quenched TiN between two crystals of Ru(0001) (what changes is the film's thickness)"], "method": {"structure": "Plane-wave PAW r²SCAN in our DFT code, at 0 K, with a smooth cutoff centred on 510 eV and no spin–orbit coupling. The slab has 154 atoms and 76 Å², with vacuum beyond it and a dipole correction. Its crystals share one plane lattice, at which each bulk was relaxed along the normal. Each lead's outer planes keep that bulk's spacing, and the upper ones move as one block. The rest was relaxed with 12 k-points in the plane and 0.2 eV of Gaussian smearing, without spin.", "search": "The film's atoms were placed at random and heated to 4750 K between frozen leads, at a chosen density, on the learned potential PET-MAD-XS. It was cooled at once or within up to 7 ps (with every mass set to 40 u), and then briefly warmed to 700 K with the leads and its thickness free. Of 45 such quenches, PET-MAD picked the lowest that kept both leads whole and were nowhere much ordered, or else the least ordered. r²SCAN relaxed 3, which can order one further, and its lowest is given. So they're small samples of a very fast quench, chosen against order, and neither the film's lowest form nor a deposited film.", "resistance": "Landauer transmission at zero bias between two semi-infinite perfect crystals, from plane-wave PAW DFT in our DFT code, in r²SCAN, PBEsol and LAK (the meta-GGA of Lebeda, Aschebrock and Kümmel), all on one structure. The junction's potential comes from a slab of 286 atoms, with about 15 Å or more of each crystal, k-points that span 38 Å or more, a Gaussian smearing of 0.1 eV and no search for lower electronic states. Each crystal's potential comes from a bulk run of its own. The plane waves fade out smoothly around 510 eV in r²SCAN, 480 eV in PBEsol and 570 eV in LAK. The conductance per area, G, is averaged over the electrons' energies at 300 K, with the atoms at rest, and is summed over 74 inequivalent k-points in r²SCAN, on a fixed mesh of 12×12. With G₁ and G₂ the perfect crystals' ballistic conductances, the specific resistance is 1/G − (1/G₁ + 1/G₂)/2, a formula that takes the arriving electrons' directions to be randomised. 1 fΩ m² is 10⁻¹⁵ Ω m².", "adhesion": "The stack is parted at the weakest rigid cut that was found, which may run through the film, along one of its faces or just inside a lead. The rigid work of separation leaves each half's atoms as they were. The potentials ranked 80 partings, and r²SCAN their best. The relaxed work is the same cut's, and is lowered by any energy that the quenched film frees by rearranging, so that cut or another may relax to much less. The whole film is also parted rigidly from each lead, which strips off any of its light atoms that have bonded to that lead, and can leave one with no neighbour. Each half keeps the stack's plane lattice, and for the relaxed work was shaken and relaxed by r²SCAN, with no search for reconstructions. The energies are single points with 24 k-points and 0.15 eV of smearing, extrapolated to none, each with a search for lower electronic states, which tries other magnetic orders in r²SCAN only. PBEsol and RPBE use r²SCAN's structures, scaled evenly to their own mean volume of the two leads."}, "checks_and_errors": {"resistance": "This method missed its lab check. On sharp joins of 27 pairs of elemental metals, the main method differed from the resistances measured in cold, mostly sputtered multilayers by a factor of 1.8 on average, with 16 too high, and several off by over threefold. A magnet counted by a quarter of the sum of its two spins' resistances. Without the 4 pairs that mix most in those samples the mean factor was 1.6. Where two pairs' measurements differ by over 75%, it ordered them rightly 83% of the time. Through a layer of h-BN it was many orders of magnitude under the one measurement, whose transferred sheet may not have been in clean contact. We found no usable measurement for a conducting liner, a residue or a compound's join. As a second code, SIESTA with TBtrans repeated 88 of our smaller junctions in PBEsol, on the same structures and by the same formula. Of those, 53 had a liner or residue, and 81 were drawn at random. It gave no result on 2 more. It hadn't finished 2 more. Our DFT code's whole resistance differed from SIESTA's by a median 1.9%, and by at most 17%.", "adhesion": "Works of adhesion missed our lab check, on 12 similar pairs, nearly all with Cu. Clean cells at 0 K differed from the measurements, most of which were made hot, by 99% of their size on average (10 too high).", "our_tests_of_these_stacks": "In 12 stacks without a quenched film, longer leads with refined k-points moved the resistance by under 4%, but by 9% through graphene, and in eight denser k-points moved the work by under 1%. The other samples show how much the arrangement matters. No wider repeat or slower quench was tried.", "limits": "Each sample is one small periodic patch, whose atoms are at rest. Semilocal functionals can make an oxide or a nitride conduct too well."}, "layers_in_r²SCAN": {"lower Ru": {"crystal": "hcp", "surface_cells": 12, "principal_strains_in_the_plane_percent": [0.0, 0.0], "strain_along_the_normal_percent": 0.0}, "TiN": {"atoms": {"Ti": 17, "N": 17}, "atoms_per_nm2": 44.7, "range_of_their_heights_A": 4.59}, "upper Ru": {"crystal": "hcp", "surface_cells": 12, "principal_strains_in_the_plane_percent": [0.0, 0.0], "strain_along_the_normal_percent": 0.0, "least_angle_between_its_closest_rows_and_those_of_the_crystal_below_deg": 0}}, "resistance": {"by_method": {"r²SCAN": {"specific_resistance_fOhm_m2": 2.34, "conductance_per_fOhm_m2": 0.3415, "perfect_crystal's_ballistic_conductance_per_fOhm_m2": 1.69, "percent_of_channels_reflected": 79.8, "change_in_the_resistance_on_every_other_k_point_percent": -1.1}, "PBEsol": {"specific_resistance_fOhm_m2": 2.09, "conductance_per_fOhm_m2": 0.3724, "perfect_crystal's_ballistic_conductance_per_fOhm_m2": 1.68, "percent_of_channels_reflected": 77.9, "change_in_the_resistance_on_every_other_k_point_percent": -0.8}, "LAK": {"specific_resistance_fOhm_m2": 2.51, "conductance_per_fOhm_m2": 0.3225, "perfect_crystal's_ballistic_conductance_per_fOhm_m2": 1.7, "percent_of_channels_reflected": 81.0, "change_in_the_resistance_on_every_other_k_point_percent": -0.7}}, "range_across_methods_as_percent_of_their_mean": 18.2, "what_it_adds_to_a_via_of_10_by_10_nm_in_r²SCAN_ohm": 23.4}, "adhesion": {"the weakest cut": {"rigid_work_of_separation_J_m2": {"r²SCAN": 4.25, "PBEsol": 4.55, "RPBE": 3.44}, "relaxed_work_of_separation_J_m2": {"r²SCAN": 3.19, "PBEsol": 3.55, "RPBE": 2.46}, "where": "The cut parts the whole film cleanly from the lower lead.", "work_functions_of_the_relaxed_faces_in_r²SCAN_eV": {"lower half": 4.96, "upper half": 3.73}}, "lower Ru | TiN": {"rigid_work_of_parting_the_whole_film_from_that_lead_J_m2": {"r²SCAN": 4.25, "PBEsol": 4.55, "RPBE": 3.44}}, "TiN | upper Ru": {"rigid_work_of_parting_the_whole_film_from_that_lead_J_m2": {"r²SCAN": 4.74, "PBEsol": 4.95, "RPBE": 3.97}}}, "other_samples": [{"r²SCAN_energy_over_the_given_form_J_m2": 0.275, "r²SCAN_specific_resistance_fOhm_m2": 2.35, "r²SCAN_rigid_work_of_separation_J_m2": 3.94, "r²SCAN_relaxed_work_of_separation_J_m2": 2.73, "notes": ["The film is disordered, apart from any layering.", "The cut parts the whole film cleanly from the upper lead.", "As the halves relaxed, 16 of the film's 34 atoms moved by over 0.5 Å, and the furthest went 1.2 Å."]}, {"r²SCAN_energy_over_the_given_form_J_m2": 0.508, "r²SCAN_specific_resistance_fOhm_m2": 2.57, "r²SCAN_rigid_work_of_separation_J_m2": 3.94, "r²SCAN_relaxed_work_of_separation_J_m2": 2.93, "notes": ["The film is disordered, apart from any layering.", "The cut parts the whole film cleanly from the upper lead.", "As the halves relaxed, 4 of the film's 34 atoms moved by over 0.5 Å, and the furthest went 1.2 Å."]}], "with_copper_for_comparison": {"Cu(111) | about 5 Å of melt-quenched TiN | Cu(111)": {"specific_resistance_fOhm_m2": {"r²SCAN": 2.39, "PBEsol": 2.23, "LAK": 2.48}, "rigid_work_of_separation_J_m2": {"r²SCAN": 1.71, "PBEsol": 1.89, "RPBE": 1.11}, "notes": ["The cut parts the whole film cleanly from the upper lead."]}}, "bonds_and_charges_in_r²SCAN": {"TiN": {"its_atoms": {"Ti": {"atoms": 17, "mean_bader_charge_e": 1.75}, "N": {"atoms": 17, "mean_bader_charge_e": -1.55}}, "their_neighbours": {"N-N": {"shortest_A": 2.62}, "N-Ti": {"shortest_A": 1.89, "within_2.59_A": {"for_each_atom": 4.1, "mean_A": 2.08}}, "N-Ru": {"shortest_A": 2.0, "within_2.59_A": {"for_each_atom": 0.9, "mean_A": 2.08}}, "Ti-N": {"shortest_A": 1.89, "within_2.59_A": {"for_each_atom": 4.1, "mean_A": 2.08}}, "Ti-Ti": {"shortest_A": 2.75, "within_3.48_A": {"for_each_atom": 6.9, "mean_A": 3.08}}, "Ti-Ru": {"shortest_A": 2.43, "within_3.48_A": {"for_each_atom": 3.4, "mean_A": 2.89}}}, "the_leads'_atoms_that_it_touches_beyond_that_range": {"Ru": {"atoms": 24, "mean_bader_charge_e": -0.15}}}, "the leads' deeper relaxed planes": {"lower Ru": {"Ru": {"atoms": 24, "mean_bader_charge_e": 0.0}}, "upper Ru": {"Ru": {"atoms": 24, "mean_bader_charge_e": 0.01}}}, "net_bader_charge_e_per_nm2": {"lower Ru": -0.8, "TiN": 4.5, "upper Ru": -3.7}}, "notes": ["The film is disordered, apart from any layering: in its most ordered slice of 16 heavy atoms, the strongest Bragg peak off the normal has 0.69 of a lattice's amplitude, against 0.62 for random places.", "Of its 17 N atoms, the lower lead bonds to 6 and the upper to 2. So its formula is only what was put in, and its own metal has less N to itself than in bulk TiN.", "As the halves relaxed, 6 of the film's 34 atoms moved by over 0.5 Å, and the furthest went 0.8 Å.", "r²SCAN found moments of up to 0.9 μB in the rigid upper half, counting the slab's far faces.", "PBEsol found moments of up to 0.4 μB in the rigid upper half, counting the slab's far faces.", "RPBE found moments of up to 0.6 μB in the rigid upper half, counting the slab's far faces."], "structure": {"about": "The relaxed slab. Its first 24 atoms and its next 24 are perfect crystal, which the lower and the upper lead continue.", "cell_A": [[9.3681, 0.0, 0.0], [-4.684, 8.113, 0.0], [0.0, 0.0, 38.0]], "atoms_A": [["Ru", 0.0, 0.0, 8.631], ["Ru", 0.0, 2.704, 8.631], ["Ru", 0.0, 5.409, 8.631], ["Ru", 4.684, 0.0, 8.631], ["Ru", 4.684, 2.704, 8.631], ["Ru", 4.684, 5.409, 8.631], ["Ru", -2.342, 6.761, 8.631], ["Ru", 2.342, 1.352, 8.631], ["Ru", 2.342, 4.057, 8.631], ["Ru", 2.342, 6.761, 8.631], ["Ru", 7.026, 1.352, 8.631], ["Ru", -2.342, 4.057, 8.631], ["Ru", -3.903, 6.761, 6.5], ["Ru", 0.781, 1.352, 6.5], ["Ru", 0.781, 4.057, 6.5], ["Ru", 0.781, 6.761, 6.5], ["Ru", 5.465, 1.352, 6.5], ["Ru", 5.465, 4.057, 6.5], ["Ru", -1.561, 5.409, 6.5], ["Ru", 3.123, 0.0, 6.5], ["Ru", 3.123, 2.704, 6.5], ["Ru", 3.123, 5.409, 6.5], ["Ru", 7.807, 0.0, 6.5], ["Ru", -1.561, 2.704, 6.5], ["Ru", -0.367, 5.474, 28.485], ["Ru", 4.317, 0.065, 28.485], ["Ru", 4.317, 2.769, 28.485], ["Ru", 4.317, 5.474, 28.485], ["Ru", 9.001, 0.065, 28.485], ["Ru", -0.367, 2.769, 28.485], ["Ru", 1.975, 4.121, 28.485], ["Ru", 1.975, 6.826, 28.485], ["Ru", 6.659, 1.417, 28.485], ["Ru", 6.659, 4.121, 28.485], ["Ru", -2.709, 6.826, 28.485], ["Ru", 1.975, 1.417, 28.485], ["Ru", -1.148, 6.826, 30.616], ["Ru", 3.536, 1.417, 30.616], ["Ru", 3.536, 4.121, 30.616], ["Ru", 3.536, 6.826, 30.616], ["Ru", 8.22, 1.417, 30.616], ["Ru", -1.148, 4.121, 30.616], ["Ru", 1.194, 5.474, 30.616], ["Ru", 5.878, 0.065, 30.616], ["Ru", 5.878, 2.769, 30.616], ["Ru", 5.878, 5.474, 30.616], ["Ru", 1.194, 0.065, 30.616], ["Ru", 1.194, 2.769, 30.616], ["Ru", 5.448, 6.763, 15.069], ["Ru", 0.79, 1.367, 15.059], ["Ru", 0.659, 4.055, 15.105], ["Ru", 0.739, 6.775, 15.078], ["Ru", 5.47, 1.372, 15.064], ["Ru", 5.474, 4.03, 15.013], ["Ru", -1.624, 5.402, 14.916], ["Ru", 3.116, 0.016, 14.964], ["Ru", 3.186, 2.666, 14.971], ["Ru", 3.119, 5.391, 15.156], ["Ru", 7.863, 0.028, 14.979], ["Ru", 7.756, 2.707, 14.941], ["Ru", 0.027, 0.002, 12.912], ["Ru", 0.007, 2.715, 12.922], ["Ru", 0.009, 5.415, 12.931], ["Ru", 4.693, -0.008, 12.929], ["Ru", 4.703, 2.703, 12.874], ["Ru", 4.66, 5.418, 12.926], ["Ru", -2.362, 6.768, 12.808], ["Ru", 2.335, 1.364, 12.816], ["Ru", 2.33, 4.062, 12.977], ["Ru", 2.34, 6.75, 12.967], ["Ru", 7.021, 1.338, 12.805], ["Ru", 7.007, 4.057, 12.855], ["Ru", 5.442, 6.753, 10.746], ["Ru", 0.771, 1.36, 10.728], ["Ru", 0.777, 4.063, 10.758], ["Ru", 0.783, 6.756, 10.74], ["Ru", 5.454, 1.342, 10.744], ["Ru", 5.447, 4.067, 10.733], ["Ru", -1.548, 5.405, 10.757], ["Ru", 3.134, 0.004, 10.747], ["Ru", 3.125, 2.721, 10.759], ["Ru", 3.115, 5.41, 10.785], ["Ru", 3.128, 8.093, 10.757], ["Ru", -1.551, 2.707, 10.758], ["Ru", -1.05, 6.842, 22.177], ["Ru", 3.506, 1.409, 22.082], ["Ru", 3.564, 4.077, 22.087], ["Ru", 3.515, 6.833, 22.236], ["Ru", 8.274, 1.381, 22.009], ["Ru", -1.161, 4.083, 22.09], ["Ru", 1.167, 5.459, 22.134], ["Ru", 5.872, 0.103, 22.079], ["Ru", 5.915, 2.733, 21.998], ["Ru", 5.94, 5.499, 22.024], ["Ru", 1.221, 0.084, 22.114], ["Ru", 1.156, 2.789, 22.154], ["Ru", -0.38, 5.446, 24.24], ["Ru", 4.328, 0.077, 24.245], ["Ru", 4.339, 2.766, 24.177], ["Ru", 4.327, 5.463, 24.294], ["Ru", 9.005, 0.076, 24.244], ["Ru", -0.373, 2.763, 24.232], ["Ru", 2.011, 4.117, 24.212], ["Ru", 1.95, 6.848, 24.242], ["Ru", 6.677, 1.424, 24.209], ["Ru", 6.648, 4.118, 24.188], ["Ru", -2.698, 6.812, 24.225], ["Ru", 1.987, 1.428, 24.252], ["Ru", -1.144, 6.823, 26.348], ["Ru", 3.543, 1.428, 26.348], ["Ru", 3.543, 4.108, 26.36], ["Ru", 3.535, 6.829, 26.364], ["Ru", 8.222, 1.416, 26.347], ["Ru", -1.155, 4.117, 26.348], ["Ru", 1.192, 5.467, 26.355], ["Ru", 5.886, 0.078, 26.349], ["Ru", 5.884, 2.768, 26.358], ["Ru", 5.893, 5.468, 26.355], ["Ru", 1.201, 0.065, 26.365], ["Ru", 1.201, 2.776, 26.345], ["Ti", 4.143, 0.45, 17.333], ["N", -3.599, 6.431, 18.729], ["Ti", -0.694, 5.499, 17.221], ["Ti", 6.482, 4.481, 19.643], ["N", 2.89, 0.545, 18.878], ["N", -2.256, 6.724, 16.322], ["Ti", 4.993, 5.339, 17.233], ["Ti", 5.99, 2.641, 17.434], ["N", 1.283, 5.397, 20.14], ["Ti", 2.293, 3.471, 17.174], ["N", 4.882, 3.844, 18.591], ["N", 2.386, 1.432, 16.361], ["Ti", 7.274, 1.331, 19.69], ["N", 7.531, 3.046, 18.62], ["N", 0.563, 6.93, 17.315], ["Ti", -0.585, 2.219, 17.281], ["N", 4.268, 5.526, 20.907], ["N", 7.124, 1.314, 16.323], ["Ti", 0.058, 4.048, 19.639], ["Ti", 4.488, 7.368, 19.919], ["N", 2.675, 7.4, 19.162], ["Ti", 4.166, 2.261, 19.708], ["N", -1.138, 5.575, 19.159], ["Ti", 2.479, 7.189, 17.179], ["Ti", -2.075, 7.087, 19.984], ["Ti", 1.375, -0.004, 17.543], ["N", 0.423, 3.917, 17.349], ["Ti", 3.013, 5.044, 19.419], ["N", 2.323, 3.173, 19.171], ["N", 5.454, 1.166, 18.671], ["N", -0.021, 0.981, 18.699], ["N", 3.033, 5.321, 17.335], ["Ti", 0.778, 7.154, 19.631], ["Ti", 1.454, 1.6, 19.945]]}, "run_times": ["r²SCAN relaxation of a bulk crystal, in our DFT code (2 atoms): 8 s on 8 vCPUs (AMD EPYC).", "r²SCAN relaxation of the bulk crystals on their common plane lattice, in our DFT code (2 atoms): 11 s on 8 vCPUs (AMD EPYC).", "melting and quenching of the film with the learned potentials PET-MAD-XS and PET-MAD (154 atoms): 950 s on 16 vCPUs (Intel Xeon).", "r²SCAN relaxation of the stack, in our DFT code, 3 runs (154 atoms): 37 to 43 s each on one H200.", "r²SCAN single point, in our DFT code, 21 runs (60 to 154 atoms): 33 to 186 s each on one H200.", "search for the weakest rigid cut with the learned potentials PET-MAD-XS and PET-MAD, 3 runs (154 atoms): 69 to 83 s each on 16 vCPUs (AMD EPYC).", "r²SCAN relaxation of one of the parted halves, in our DFT code, 6 runs (60 to 94 atoms): 10 to 27 s each on one H200.", "PBEsol relaxation of a bulk crystal, in our DFT code (2 atoms): 10 s on 8 vCPUs (AMD EPYC).", "PBEsol single point, in our DFT code, 7 runs (60 to 154 atoms): 17 to 48 s each on one H200.", "RPBE relaxation of a bulk crystal, in our DFT code (2 atoms): 10 s on 8 vCPUs (AMD EPYC).", "RPBE single point, in our DFT code, 7 runs (60 to 154 atoms): 18 to 51 s each on one H200.", "r²SCAN transmission in our DFT code, 3 runs (286 atoms): 167 to 171 s each on one H200.", "PBEsol transmission in our DFT code (286 atoms): 176 s on one H200.", "LAK transmission in our DFT code (286 atoms): 197 s on one H200."]}